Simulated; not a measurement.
{"subject": "Segregation of O to the coincidence interface of Mo(110) with Ti(0001)", "series": ["Guests at the coincidence interface of Mo(110) with Ti(0001), in which the guest changes", "O at the interfaces of Mo (bcc), in which the other material or the faces that meet changes"], "method": "Plane-wave PAW r²SCAN, at a cutoff of 540 eV, with no spin–orbit coupling, zero-point energy or entropy. The periodic cell has 146 sites and one guest for every 1.05 nm² of the interface, 7.7 Å from its images. Its size is fixed, and its second interface, whose atoms are held, is 13.4 Å away across the Mo. The learned potential PET-MAD proposed forms at the interface from 132 starts. r²SCAN relaxed 8 of those forms, mostly the likeliest to be lowest. The perfect crystal, in a cell of 128 sites, was searched likewise. The starts had the guest both on sites and in holes, and an atom that it replaces goes to the perfect crystal. A guest beside a vacancy wasn't tried, and a large one may lie lower there. Nor was it tried on the sites of the Ti or inside that, where it may lie lower. Relaxations ran to 0.015 eV/Å, looser than the program's default, on 3 k-points with a Gaussian smearing of 0.25 eV. Each energy is a single point on 24 k-points, at a smearing of 0.15 eV, with a search for lower electronic states, extrapolated to no smearing. In those the program solves a few k-points and interpolates to the rest, which isn't its default, and the search's trials take a coarser mesh. The other cells' meshes are about as dense. The other methods are such single points on r²SCAN's lowest structures, scaled to their own volume of Mo: PBEsol (510 eV, lengths × 0.9932) and RPBE (510 eV, lengths × 1.008). Neighbours are an element's atoms up to 1.25 times as far as its nearest. A Bader charge is left out where the program warned that the basins are ill-defined. A segregation energy is a form's energy less that of the guest's lowest form in the perfect crystal, so a negative one means that the interface binds it. Whether the guest would dissolve or precipitate isn't tested.", "known_errors": "In our tests on 6 cases at interfaces, twice the area moved the lowest segregation energy by 0.04 eV on average (8% of the mean size, and at most 0.11 eV), and the change in the work of separation by 0.07 eV on average (8% of the mean size, and at most 0.18 eV). Harder searches on other potentials found a form over 0.05 eV lower, in the bulk or at the interface, in none of 20 random cases, and on the faces in 4 of 20. None of those tests had a compound wire or SiO2. ", "lab_check": "Too few measurements could be compared to pass or fail our segregation energies at interfaces. Against the only one, a loosely measured enthalpy at Al's interface with Al₂O₃, r²SCAN bound the guest too weakly, by 57% of the measured size.", "clean_interface": {"method": "r²SCAN", "surface_cells_of_wire_and_partner": [15, 14], "angle_between_their_shortest_lattice_vectors_deg": 0.4, "wire_strain_percent": 0, "partner_principal_strains_percent": [1.4, -0.6], "wire_thickness_A": 13.4, "partner_thickness_A": 9.2, "wire_atoms_in_a_full_layer": 15, "wire_atoms_added_at_the_interface": 0, "wires_outer_layers": [{"atoms": 15, "spacing_from_the_partners_first_layer_A": 2.27}], "pairs_across_the_interface": {"Mo-Ti": {"shortest_A": 2.65, "within_3.77_A": {"pairs_per_nm2": 53.2, "mean_A": 3.0}}}, "work_of_separation_J_m2": 4.78, "work_of_parting_one_layer_within_the_wire_J_m2": 5.77, "partner": "Every layer of it has distorted, by 0.18 to 0.34 Å.", "found_by": "learned potentials' searches over translations and the number of the wire's atoms, with the lowest forms relaxed in r²SCAN. The orientation and termination were chosen, and the interface was kept sharp."}, "in_the_perfect_crystal": [{"form": "interstitial", "r²SCAN": {"nearest_site_of_the_clean_cell_A": 1.61, "guest_to_neighbours_A": {"Mo": [1.93, 1.93, 2.07, 2.07]}, "guest_Voronoi_volume_A3": 9.9, "largest_move_of_the_host_A": 0.32, "guest_Bader_charge_e": -1.27}}, {"form": "in place of Mo", "r²SCAN": {"site_without_the_guest": {"neighbours": "14 Mo at a mean 2.91 Å", "Voronoi_volume_A3": 15.6}, "guest_off_that_site_A": 1.3, "guest_to_neighbours_A": {"Mo": [2.03, 2.18, 2.18, 2.19, 2.19]}, "guest_Voronoi_volume_A3": 13.4, "largest_move_of_the_host_A": 0.18, "guest_Bader_charge_e": -1.2, "above_the_lowest_eV": 0.32}}], "at_the_interface": [{"form": "interstitial, 1.2 Å from the plane, towards the Ti", "such_places_per_nm2": 0.95, "r²SCAN": {"nearest_site_of_the_clean_cell_A": 1.63, "guest_to_neighbours_A": {"Ti": [1.98, 1.99, 2.11, 2.11, 2.17], "Mo": [2.29]}, "guest_Voronoi_volume_A3": 9.4, "largest_move_of_the_host_A": 0.54, "segregation_energy_eV": -4.8}}, {"form": "interstitial, 1.1 Å from the plane, towards the Ti", "such_places_per_nm2": 0.95, "r²SCAN": {"nearest_site_of_the_clean_cell_A": 1.46, "guest_to_neighbours_A": {"Ti": [1.98, 1.99, 2.11, 2.11, 2.18], "Mo": [2.29]}, "guest_Voronoi_volume_A3": 9.4, "largest_move_of_the_host_A": 0.58, "segregation_energy_eV": -4.66}}, {"form": "interstitial, 0.2 Å from the plane, towards the Ti", "such_places_per_nm2": 0.95, "r²SCAN": {"nearest_site_of_the_clean_cell_A": 1.85, "guest_to_neighbours_A": {"Ti": [1.98, 2.02, 2.05], "Mo": [2.11, 2.15, 2.35]}, "guest_Voronoi_volume_A3": 9.4, "largest_move_of_the_host_A": 0.15, "segregation_energy_eV": -3.88}}, {"form": "interstitial, 0.2 Å from the plane, towards the Ti", "such_places_per_nm2": 0.95, "r²SCAN": {"nearest_site_of_the_clean_cell_A": 1.67, "guest_to_neighbours_A": {"Ti": [1.96, 2.04, 2.05], "Mo": [2.13, 2.14, 2.41]}, "guest_Voronoi_volume_A3": 9.5, "largest_move_of_the_host_A": 0.3, "segregation_energy_eV": -3.83}}], "lowest_form": {"segregation_energy_eV": {"r²SCAN": -4.8, "PBEsol": -4.68, "RPBE": -4.32}, "agreement": "The methods agree on the sign. In r²SCAN, PBEsol and RPBE the interface binds the guest. They span 0.48 eV, or 10% of the largest."}, "cohesion": {"method": "The cell is parted between its two materials by 13 Å of vacuum, with a dipole correction, and relaxed. The change in the work of separation is the guest's energy on the faces less that in its lowest form at the interface (Rice and Wang's measure), so a positive one strengthens it and a negative one embrittles it. This is ideal brittle parting, with no plasticity, and it matters only as far as the guest gathers there. r²SCAN relaxed 4 of the potential's forms on the faces. The two materials stay joined at the cell's second interface.", "lab_check": "This sort missed its lab check, of the sign of a guest's effect on adhesion. With the guest in the lowest form that counted on either face, r²SCAN (in some cases r²SCAN+rVV10) had the right sign in 12 of 13 cases where it lowers a measured adhesion, and in 6 of 11 where it raises one (3 of 11 before we found values on oxides' faces unsound, and stopped counting them). With the guest kept on the wire's face those were 9 of 13 and 9 of 11. Most of the measurements are loose, and a bare face can be far more reactive than a real one.", "doubts": ["Some of these results are doubtful; see the notes after them."], "with_the_guest_on_the_face_of_the_wire": {"form": "added, 1.2 Å beyond the outermost plane of the face of Mo", "r²SCAN": {"guest_to_neighbours_A": {"Mo": [2.03, 2.03, 2.05]}, "largest_move_of_the_host_A": 0.12, "guest_Bader_charge_e": -1.13, "change_in_work_function_eV": 0.04, "segregation_energy_eV": -4.15}, "change_in_work_of_separation_eV_per_guest": {"r²SCAN": 0.65, "PBEsol": 0.57, "RPBE": 0.2}, "at_this_coverage": {"r²SCAN": {"J_m2": 0.1, "percent_of_the_clean_work": 2.1}}, "agreement": "The methods agree on the sign. In r²SCAN, PBEsol and RPBE it raises the work of this parting, which isn't the easiest. They span 0.45 eV, or 69% of the largest."}, "with_the_guest_on_the_face_of_the_other_material": {"form": "added, 1.1 Å beyond the outermost plane of the face of Ti", "r²SCAN": {"guest_to_neighbours_A": {"Ti": [1.92, 1.93, 1.93]}, "largest_move_of_the_host_A": 0.14, "change_in_work_function_eV": 0.02, "segregation_energy_eV": -5.85}, "change_in_work_of_separation_eV_per_guest": {"r²SCAN": -1.05, "PBEsol": -1.2, "RPBE": -1.5}, "at_this_coverage": {"r²SCAN": {"J_m2": -0.16, "percent_of_the_clean_work": -3.3}}, "agreement": "The methods agree on the sign. In r²SCAN, PBEsol and RPBE it lowers the work of separation of the interface. They span 0.45 eV, or 30% of the largest."}, "notes_on_the_results": {"doubts": ["In r²SCAN and RPBE, on the faces, the cell without the guest is magnetic, which may be an artefact."]}}, "structure": {"about": "The lowest form at the interface, relaxed in r²SCAN, in Å, from the guest outwards. The interface is normal to z.", "cell": [[0.0, 7.718, 0.0], [-13.643, 0.0, 0.0], [-0.46, 0.285, 22.588]], "atoms": "O 0.00 0.00 0.00; Ti -1.78 0.87 -0.08; Ti 1.87 -0.68 -0.13; Ti -0.63 -2.01 -0.05; Ti -0.05 -0.23 2.10; Ti 0.69 2.05 0.01; Mo 0.03 0.13 -2.29; Ti -1.09 2.44 2.26; Mo 0.96 -2.44 -2.34; Ti 1.96 1.69 2.45; Mo -2.73 0.05 -2.34; Mo 2.79 0.24 -2.32; Mo -0.88 2.71 -2.29; Ti -3.51 -1.41 -0.03; Ti -3.01 0.13 2.32; Mo -1.80 -2.50 -2.35; Ti 3.55 1.67 -0.01; Ti 0.85 -3.14 2.27; Ti 2.98 -1.29 2.30; Ti -2.04 -2.54 2.31; Mo 1.86 2.77 -2.34; Ti 2.57 -3.37 -0.08; Ti -2.51 3.63 -0.02; Ti -4.50 1.26 -0.04; Ti 4.57 -1.00 -0.04; Mo -0.86 -1.14 -4.53; Mo 0.94 1.44 -4.52; Ti -1.38 0.63 4.60; Ti 1.57 -0.26 4.58; Mo 3.67 -2.35 -2.29; Mo -3.59 2.64 -2.28; Mo 1.85 -1.12 -4.52; Mo -1.77 1.42 -4.51; Ti -0.48 -2.15 4.61; Ti -3.94 2.82 2.27; Ti 0.48 2.70 4.60; Ti 4.89 0.87 2.28; Mo -4.51 -2.49 -2.29; Ti 3.93 3.64 2.26; Mo 4.57 2.78 -2.29; Ti -4.90 -2.21 2.29; Mo 0.04 -3.71 -4.55; Mo -3.60 -1.15 -4.51; Mo -5.43 0.11 -2.28; Mo 5.50 0.19 -2.29; Ti -3.40 -1.58 4.64; Mo 3.68 1.45 -4.51; Ti 2.59 -3.04 4.57; Ti 3.62 1.98 4.62; Ti -2.40 3.39 4.63; Ti -5.87 0.48 2.30; Ti -6.31 -1.15 -0.03; Mo -2.69 -3.73 -4.52; Ti -4.36 1.17 4.61; Mo 2.77 -3.70 -4.52; Ti 4.49 -0.75 4.61; Mo 4.59 -1.12 -4.50; Mo -4.51 1.43 -4.50; Ti 5.44 -3.62 -0.04; Ti 6.38 1.49 -0.03; Ti 5.87 -1.84 2.31; Ti -5.38 -3.79 -0.03; Mo 0.04 0.15 -6.73; Ti -0.11 -0.32 6.92; Mo 6.40 -2.41 -2.28; Mo 0.96 -2.42 -6.74; Mo -6.33 2.71 -2.28; Mo -2.69 0.15 -6.74; Ti 1.95 1.54 6.84; Mo 2.78 0.16 -6.73; Mo -0.87 2.73 -6.73; Mo -1.79 -2.42 -6.74; Ti -1.09 2.51 6.95; Mo 1.87 2.73 -6.74; Ti -3.01 0.22 6.94; Ti 0.91 -3.25 6.83; Ti 2.97 -1.39 6.91; Ti -2.06 -2.47 6.95; Mo -6.33 -1.14 -4.49; Ti -6.83 3.16 2.31; Ti -6.28 -1.16 4.61; Ti 5.44 -3.46 4.61; Mo 6.41 1.44 -4.49; Mo -5.42 -3.72 -4.49; Mo 5.50 -3.70 -4.49; Ti -5.31 3.87 4.61; Ti 6.40 1.53 4.61; Mo 3.69 -2.41 -6.73; Mo -3.60 2.72 -6.74; Mo -4.51 -2.42 -6.74; Ti -3.96 2.89 6.93; Ti 4.91 0.79 6.93; Mo 4.60 2.74 -6.73; Mo -5.42 0.15 -6.73; Mo 5.51 0.16 -6.73; Ti 3.95 3.52 6.93; Ti -4.92 -2.17 6.93; Mo -0.87 -1.13 -8.96; Ti -5.87 0.48 6.93; Mo 0.95 1.45 -8.96; Mo 1.87 -1.12 -8.96; Mo -1.78 1.44 -8.97; Ti 5.87 -1.90 6.92; Mo 1.41 -0.83 9.18; Mo 0.50 1.72 9.19; Mo -1.32 -0.91 9.23; Mo 6.41 -2.41 -6.73; Mo -2.22 1.65 9.20; Mo -6.32 2.73 -6.73; Mo 0.04 -3.70 -8.96; Mo -3.60 -1.13 -8.97; Mo 3.70 1.45 -8.96; Mo -0.41 -3.45 9.22; Mo 3.23 1.80 9.21; Mo -4.03 -0.88 9.17; Mo 2.31 -3.37 9.19; Mo -2.69 -3.70 -8.97; Mo 2.79 -3.70 -8.96; Mo 4.14 -0.74 9.21; Mo 4.61 -1.12 -8.96; Mo -4.51 1.45 -8.98; Ti -6.82 3.14 6.92; Mo -3.12 -3.48 9.18; Mo -4.94 1.72 9.16; Mo 5.04 -3.31 9.18; Mo -6.32 -1.12 -8.98; Mo 5.95 1.82 9.17; Mo -5.41 -3.70 -8.98; Mo 6.42 1.46 -8.97; Mo 5.51 -3.69 -8.97; Mo 0.06 0.14 -11.16; Mo -5.86 -3.39 9.16; Mo -6.77 -0.79 9.16; Mo 0.97 -2.42 -11.15; Mo 2.77 0.19 -11.15; Mo -2.68 0.15 -11.20; Mo -0.85 2.71 -11.18; Mo -1.77 -2.42 -11.19; Mo 1.87 2.74 -11.14; Mo 3.68 -2.38 -11.17; Mo -3.59 2.73 -11.21; Mo -4.50 -2.41 -11.22; Mo 4.59 2.77 -11.19; Mo -5.41 0.17 -11.22; Mo 5.51 0.19 -11.20; Mo 6.42 -2.39 -11.21; Mo -6.32 2.75 -11.22"}, "notes_on_the_results": {"doubts": ["A form at the interface that relaxed about 0.4 eV lower isn't counted, since in it the guest had moved into a grain."]}, "run_times": ["relaxations with the learned potential PET-MAD, which propose the guest's sites, 3 runs (128 to 146 atoms): 106 to 657 s each on 16 vCPUs (AMD EPYC).", "r²SCAN relaxation, 19 runs (128 to 147 atoms): 162 to 1,980 s each on 8 vCPUs (AMD EPYC, Intel Xeon).", "r²SCAN single point, with a search for lower electronic states, in the DFT code, 11 runs (128 to 147 atoms): 34 to 113 s each on one H200.", "PBEsol stresses of the perfect crystal, for its lattice, in the DFT code (1 atoms): 5 s on 16 vCPUs (AMD EPYC).", "PBEsol single point, with a search for lower electronic states, in the DFT code, 8 runs (128 to 147 atoms): 24 to 117 s each on one H200.", "RPBE stresses of the perfect crystal, for its lattice, in the DFT code (1 atoms): 4 s on 16 vCPUs (AMD EPYC).", "RPBE single point, with a search for lower electronic states, in the DFT code, 8 runs (128 to 147 atoms): 19 to 39 s each on one H200.", "r²SCAN single point, with a search for lower electronic states, in the DFT code (146 atoms): 1,962 s on 16 vCPUs (Intel Xeon).", "r²SCAN relaxation, 6 runs (146 to 147 atoms): 31 to 51 s each on one H200."]}